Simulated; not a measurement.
{"formula": "CuAlTiS4", "space_group": "Imma", "property": "phonon spectrum", "method": {"name": "harmonic phonons by finite displacements in r²SCAN", "program": "The DFT code for the forces and phonopy 4.13 for the interpolation, with our own scripts for the force constants and sums", "known_error": "In our tests on crystals that r²SCAN makes metals without moments, the entropy at 298 K was typically 2% from the measured one and at worst 13% too low (13 crystals), the highest optical frequency at Γ, without any longitudinal shift, typically 4% and at worst 14% (14), and the zone's boundary wasn't tested."}, "notes": ["The force constants are from frozen waves at 5 distinct wavevectors, on a superlattice that is at least 13 Å across.", "The electrons are smeared by 0.15 eV, which weakens any anomaly that comes from the Fermi surface.", "The sums over the modes are given whether or not the crystal survives to each temperature, and leave out anharmonicity, thermal expansion and the electrons' part.", "The k-points can move a metal's low modes far: in our tests a denser mesh raised one by half in one metal, and made a large imaginary one real in another.", "An instability that the Fermi surface causes between the calculated wavevectors could be missed, as could a weak one to a uniform strain.", "The Debye temperature is that of a Debye spectrum with the same mean frequency, and can lie far from the usual one, which rests on the sound waves.", "The dispersion's lines are in the reciprocal axes of the conventional cell, and run from Γ up to the wave that doubles the primitive cell. A point with * is interpolated, which is least sure for the lowest branches, and can make a real mode imaginary.", "Wavevectors q are in the reciprocal axes of the conventional cell.", "The remaining notes are on the crystal's structure and ground state.", "r²SCAN puts Cu's and Ag's filled d levels too high, so such a compound's gap is typically 0.6 to 1.1 eV too narrow, and can close."], "caution": "Some of these results are doubtful; see the notes after them.", "values": {"has_imaginary_modes": false, "highest_frequency_cm-1": 434, "optical_frequencies_at_gamma_cm-1": [60, 82, 94, 104, 113, 118, 123, 123, 124, 129, 154, 154, 190, 204, 213, 214, 215, 216, 222, 235, 236, 254, 269, 272, 289, 292, 292, 301, 313, 325, 329, 337, 348, 352, 381, 399, 401, 412, 426], "frequencies_at_zone_boundary_cm-1": {"q = (0, 1/2, 1/2)": [54, 63, 76, 95, 97, 98, 106, 110, 116, 128, 138, 149, 182, 185, 192, 202, 202, 206, 211, 216, 223, 231, 232, 242, 254, 257, 261, 285, 296, 301, 305, 324, 328, 336, 350, 358, 366, 368, 372, 389, 403, 431], "q = (0, 0, 1)": [57, 83, 84, 84, 92, 114, 116, 123, 127, 139, 158, 169, 171, 177, 179, 192, 195, 203, 220, 221, 224, 235, 241, 245, 256, 271, 273, 280, 287, 315, 325, 326, 332, 338, 339, 340, 358, 374, 384, 387, 391, 407], "q = (1/2, 0, 1/2)": [73, 76, 82, 83, 103, 110, 116, 122, 125, 128, 161, 166, 170, 181, 191, 195, 202, 209, 214, 215, 230, 236, 244, 255, 260, 266, 284, 292, 293, 298, 300, 324, 329, 336, 340, 351, 356, 360, 381, 397, 403, 434], "q = (1/2, 1/2, 0)": [88, 88, 100, 100, 108, 108, 117, 117, 125, 125, 162, 162, 188, 188, 194, 194, 200, 200, 210, 210, 239, 239, 253, 253, 260, 260, 278, 278, 297, 297, 310, 310, 337, 337, 359, 359, 371, 371, 382, 382, 395, 395]}, "dispersion_cm-1": {"(ζ, 0, 0)": {"ζ = 0": [0, 0, 0, 60, 82, 94, 104, 113, 118, 123, 123, 124, 129, 154, 154, 190, 204, 213, 214, 215, 216, 222, 235, 236, 254, 269, 272, 289, 292, 292, 301, 313, 325, 329, 337, 348, 352, 381, 399, 401, 412, 426], "ζ = 1/2*": [66, 80, 86, 99, 110, 111, 113, 124, 125, 141, 147, 150, 162, 181, 193, 201, 202, 211, 215, 228, 229, 236, 240, 256, 258, 267, 279, 286, 292, 295, 319, 321, 329, 334, 344, 346, 353, 357, 391, 397, 406, 423], "ζ = 1": [57, 83, 84, 84, 92, 114, 116, 123, 127, 139, 158, 169, 171, 177, 179, 192, 195, 203, 220, 221, 224, 235, 241, 245, 256, 271, 273, 280, 287, 315, 325, 326, 332, 338, 339, 340, 358, 374, 384, 387, 391, 407]}, "(0, ζ, 0)": {"ζ = 0": [0, 0, 0, 60, 82, 94, 104, 113, 118, 123, 123, 124, 129, 154, 154, 190, 204, 213, 214, 215, 216, 222, 235, 236, 254, 269, 272, 289, 292, 292, 301, 313, 325, 329, 337, 348, 352, 381, 399, 401, 412, 426], "ζ = 1/2*": [54, 77, 90, 92, 102, 103, 108, 112, 112, 130, 137, 149, 158, 180, 185, 196, 208, 211, 221, 226, 228, 230, 231, 242, 252, 256, 258, 290, 296, 297, 302, 327, 328, 330, 350, 359, 364, 372, 374, 391, 411, 419], "ζ = 1": [57, 83, 84, 84, 92, 114, 116, 123, 127, 139, 158, 169, 171, 177, 179, 192, 195, 203, 220, 221, 224, 235, 241, 245, 256, 271, 273, 280, 287, 315, 325, 326, 332, 338, 339, 340, 358, 374, 384, 387, 391, 407]}, "(0, 0, ζ)": {"ζ = 0": [0, 0, 0, 60, 82, 94, 104, 113, 118, 123, 123, 124, 129, 154, 154, 190, 204, 213, 214, 215, 216, 222, 235, 236, 254, 269, 272, 289, 292, 292, 301, 313, 325, 329, 337, 348, 352, 381, 399, 401, 412, 426], "ζ = 1/2*": [48, 58, 70, 83, 86, 96, 108, 112, 119, 129, 140, 141, 148, 163, 164, 199, 205, 214, 220, 222, 224, 230, 234, 238, 253, 271, 276, 278, 289, 303, 304, 325, 330, 331, 334, 348, 353, 374, 387, 403, 403, 420], "ζ = 1": [57, 83, 84, 84, 92, 114, 116, 123, 127, 139, 158, 169, 171, 177, 179, 192, 195, 203, 220, 221, 224, 235, 241, 245, 256, 271, 273, 280, 287, 315, 325, 326, 332, 338, 339, 340, 358, 374, 384, 387, 391, 407]}}, "density_of_states": {"bin_width_cm-1": 25, "percent_of_modes": [0, 0, 2, 8, 11, 5, 5, 7, 10, 8, 7, 7, 6, 8, 6, 6, 4, 0]}, "mean_frequency_cm-1": 234, "mean_frequency_by_element_cm-1": {"Cu": 137, "Al": 258, "Ti": 181, "S": 265}, "debye_temperature_of_the_mean_frequency_K": 448, "widest_gap_cm-1": 0, "zero_point_energy_meV_per_atom": 43.4, "vibrational_free_energy_meV_per_atom": {"50 K": 43, "100 K": 41, "200 K": 28, "298 K": 5, "600 K": -105, "1000 K": -310}, "vibrational_entropy_J_per_K_mol_atoms": {"50 K": 1.8, "100 K": 7.0, "200 K": 17.9, "298 K": 26.3, "600 K": 42.6, "1000 K": 55.1}, "isochoric_heat_capacity_J_per_K_mol_atoms": {"50 K": 4.2, "100 K": 11.5, "200 K": 19.4, "298 K": 22.1, "600 K": 24.2, "1000 K": 24.7}, "isochoric_specific_heat_at_298_K_J_per_g_K": 0.581, "mean_on_site_force_constant_N_per_m": {"Cu": 84, "Al": 122, "Ti": 121, "S": 147}, "rms_displacement_along_one_axis_at_298_K_Å": {"Cu": 0.098, "Al": 0.094, "Ti": 0.107, "S": 0.082}, "rms_displacement_along_one_axis_at_0_K_Å": {"Cu": 0.048, "Al": 0.055, "Ti": 0.052, "S": 0.049}, "rms_displacement_by_axis_at_298_K_Å": {"Cu": {"a": 0.097, "b": 0.098, "c": 0.098}, "Al": {"a": 0.09, "b": 0.085, "c": 0.105}, "Ti": {"a": 0.111, "b": 0.107, "c": 0.102}, "S": {"a": 0.081, "b": 0.08, "c": 0.084}}}, "structure": {"cell": {"a": 6.977, "b": 7.048, "c": 10.061}, "sites": [["Cu", "4e", 0, 0.25, 0.622], ["Al", "4a", 0, 0, 0], ["Ti", "4c", 0.25, 0.25, 0.25], ["S", "8h", 0, 0.0093, 0.245], ["S", "8i", 0.2329, 0.25, 0.007]], "relaxed_in": "r²SCAN", "starting_structure": "a calculated one from the Alexandria database"}, "ground_state": {"method": "r²SCAN", "program": "dft", "energy_above_hull_meV_per_atom": 10, "magnetic_order": "none"}, "notes_on_the_results": {"notes": ["The zone's boundary is listed only where a wave doubles the cell. The softest mode there has 75% of its kinetic energy on Ti and 19% on S, and moves the atoms mostly along a. Ti moves furthest.", "The spectrum has no gap wider than 6 cm⁻¹.", "It's calculated as a metal, without LO–TO splitting, so if the real crystal has a gap, the top of each band of modes may be too low."]}, "run_times": {"this_property": ["r²SCAN single point (14 atoms, 6×6×6 k-mesh): 21 s on 4 vCPUs (AMD EPYC).", "r²SCAN single point, 65 runs: from 17 s (14 atoms, 6×6×6 k-mesh) to 44 s (28 atoms, 108 k-points) on 16 vCPUs (AMD EPYC), summing to 35 min.", "phonopy, phonon spectrum and thermal properties from given force constants (14 atoms): 2 s on 4 vCPUs (Intel Xeon).", "phonopy, phonon density of states from given force constants (14 atoms): 2 s on 4 vCPUs (Intel Xeon).", "phonopy, phonon dispersion from given force constants (14 atoms): 1 s on 4 vCPUs (Intel Xeon).", "Together these used 9.5 vCPU-hours."]}}